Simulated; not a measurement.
{"formula": "KLi2AsSe4", "space_group": "I-42m", "property": "relaxed structure and formation energy", "method": {"name": "r²SCAN+rVV10", "program": "dft"}, "notes": ["A learned potential took the relaxation's first steps, and DFT finished it. No distortion of lower symmetry was looked for, except any that an order of spins or orbitals brings, so the crystal may be unstable against one.", "The hull is built from a list of measured and predicted phases of these elements, in the same method. Most of those were relaxed by a learned potential and then loosely by DFT, which in a few left the potential's cell as it was.", "The formation energy is relative to bcc K, bcc Li, grey As and trigonal Se.", "Our list of phases has no other structure of this formula, so none was compared.", "The gap in r²SCAN+rVV10 is typically 20 to 30% too narrow, by our tests."], "values": {"formation_energy_eV_per_atom": -0.903, "energy_above_hull_meV_per_atom": 0, "cohesive_energy_eV_per_atom": 3.16, "band_gap_eV": 1.16, "gap_is_direct": true, "least_direct_gap_eV": 1.16, "density_g_per_cm3": 3.65, "volume_Å3_per_atom": 25.21, "magnetic_order": "none", "dimensions_of_bonding": 3, "is_polar": false, "nearest_neighbours_Å": {"As–Se": 2.32, "Li–Se": 2.62, "K–Se": 3.26}, "neighbours": {"K": "8 Se (4 at 3.26 and 4 at 3.47 Å) [KSe₈ triangular dodecahedron]", "Li": "4 Se at 2.62 Å [LiSe₄, with angles of 95 and 145°]", "As": "4 Se at 2.32 Å [AsSe₄ tetrahedron]", "Se": "1 As at 2.32 Å, 2 Li at 2.62 Å and 2 K at 3.26 and 3.47 Å"}, "lowest_mixture_of_other_formulas": [{"formula": "K2LiAs3Se6", "space_group": "P2_1/c", "share_of_atoms": 0.429, "formation_energy_eV_per_atom": -0.695, "structure_is_by_analogy": true}, {"formula": "Li2Se", "space_group": "Fm-3m", "share_of_atoms": 0.321, "formation_energy_eV_per_atom": -1.42, "structure_is_from": "the Materials Project"}, {"formula": "K3AsSe16", "space_group": "Fd-3", "share_of_atoms": 0.179, "formation_energy_eV_per_atom": -0.389, "structure_is_by_analogy": true}, {"formula": "K3AsSe4", "space_group": "Pnma", "share_of_atoms": 0.071, "formation_energy_eV_per_atom": -0.971, "structure_is_from": "the Materials Project"}], "energy_above_that_mixture_meV_per_atom": -10}, "structure": {"cell": {"a": 6.912, "c": 8.443}, "sites": [["K", "2a", 0, 0, 0], ["Li", "4d", 0, 0.5, 0.25], ["As", "2b", 0, 0, 0.5], ["Se", "8i", 0.1954, 0.1954, 0.343]], "relaxed_in": "r²SCAN+rVV10", "before_relaxation": {"source": "a calculated one from the Alexandria database", "space_group": "I-42m", "cell": {"a": 6.973, "c": 8.762}, "sites": [["K", "2a", 0, 0, 0], ["Li", "4d", 0, 0.5, 0.25], ["As", "2b", 0, 0, 0.5], ["Se", "8i", 0.195, 0.195, 0.344]]}}, "notes_on_the_results": {"notes": ["Through its 4 Se, Li shares corners with 4 Li (Li–Se–Li 138°) and 4 As. Through its 4 Se, As shares corners with 8 Li. That count leaves out K.", "The relaxed crystal is itself among the listed phases, one from Alexandria.", "No moments survive from a start with parallel spins.", "The band gap is direct, at the zone-boundary point k = (0, 0, 1). Here k is in the reciprocal axes of the conventional cell."], "on_the_method": {"known_error": "On compounds with a large volume per atom in our tests, it missed measured formation enthalpies by 0.06 eV per atom and volumes by 1.7% on average. Its competing phases and elements may have used any of our builds. Put on one zero, their energies agreed within 0.13 meV per atom in nine of ten, but about one magnetic run in fifty ended in another state."}}, "run_times": {"relaxation_and_ground_state": ["The learned potential PET-MAD, first guess at the structure, which DFT may not use (8 atoms): 21 s on 4 vCPUs (AMD EPYC).", "r²SCAN+rVV10 single point, 2 runs (8 atoms): 16 s (192 k-points) and 19 s (75 k-points, spin-polarised) on 4 vCPUs (Intel Xeon).", "r²SCAN+rVV10 relaxation (8 atoms, 75 k-points, 6 steps): 19 s on 4 vCPUs (Intel Xeon).", "r²SCAN+rVV10 single point with band energies, 2 runs (8 atoms, 75 k-points): 14 s (bands at 10 k-points) and 28 s (bands at 59 k-points) on 4 vCPUs (Intel Xeon).", "Together these used 7.8 vCPU-minutes."]}}